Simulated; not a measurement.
{"formula": "BiVO4", "space_group": "I4_1/a", "property": "relaxed structure and ground state", "method": {"name": "LAK", "program": "VASP 6.6.1", "in_general": "The crystal is relaxed with density functional theory in VASP, a plane-wave PAW code, using LAK, a meta-GGA functional, with spin. DFT starts from a learned potential's guess (PET-MAD or PET-OMat) where that lies near the starting structure, and from the starting structure too where the guess goes far. A few collinear magnetic orders are tried wherever a moment survives, and the relaxation keeps the starting symmetry unless such an order lowers it. All this is at 0 K, for perfectly ordered crystals, without zero-point energy, spin–orbit coupling, a Hubbard U or long-range dispersion forces. VASP gives the energies, forces and stresses, and our own optimiser moves the atoms and the cell, with the stress corrected for the finite cutoff.", "caveats": ["Spin–orbit coupling, which is left out, may narrow this gap. In our tests on 266 insulators with bismuth, pooled over methods from PBE and r²SCAN to hybrids and G₀W₀, it took 0.45 eV off the gap in the median, and up to 1.7."]}, "structure": {"origin_choice": 2, "cell": {"a": 5.17, "c": 11.812}, "sites": [["Bi", "4a", 0, 0.25, 0.125], ["V", "4b", 0, 0.25, 0.625], ["O", "16f", 0.1375, -0.0019, 0.2971]], "relaxed_in": "LAK", "starting_structure": "a calculated one from the Materials Project", "before_relaxation": {"space_group": "I4_1/a", "origin_choice": 2, "cell": {"a": 5.122, "c": 11.592}, "sites": [["Bi", "4a", 0, 0.25, 0.125], ["V", "4b", 0, 0.25, 0.625], ["O", "16f", 0.141, 0, 0.2959]]}}, "values": {"volume_Å3_per_atom": 13.16, "density_g_per_cm3": 6.81, "formation_energy_eV_per_atom": -2.162, "band_gap_eV": 2.7, "least_direct_gap_eV": 2.75, "magnetic_order": "none"}, "measured": ["Measured at 295 K, in space group C2/c: a = 7.247 Å, b = 11.697 Å, c = 5.090 Å and β = 134.22° (Sleight et al., Materials Research Bulletin, 1979; COD 9013437). The relaxed volume is 2.1% larger. The relaxed crystal is more symmetric than the measured one: its cell's shape differs by strains of up to 1.2%, and its atoms are displaced by up to 0.10 Å."], "notes_on_the_results": {"notes": ["Relaxed BiVO₄: space group I4_1/a, 12 atoms in the primitive cell, 13.16 Å³ per atom, 6.81 g/cm³", "Neighbours: Bi has 8 O (4 at 2.46 and 4 at 2.52 Å) [BiO₈ triangular dodecahedron]. V has 4 O at 1.73 Å [VO₄ tetrahedron, angles 106 to 116°]. O has 1 V at 1.73 Å and 2 Bi at 2.46 and 2.52 Å. The shortest Bi–V distance is 3.66 Å, Bi–Bi 3.92 Å and V–V 3.92 Å.", "Formation energy: −2.162 eV per atom, from rhombohedral Bi (space group R-3m), bcc V (space group Im-3m, antiferromagnetic in LAK, unlike the real metal) and O₂ molecules.", "Magnetism: no moments survive from a start with parallel spins.", "Band gap (LAK): 2.70 eV, indirect, from a point near k = (0.28, 0.38, 0) to a point near k = (0.08, 0.48, 0.06). At their nearest, the two edges' k-points lie 0.27 Å⁻¹ apart. The least direct gap is 2.75 eV, at a point near k = (0.11, 0.45, 0). Spin–orbit coupling, which is left out, may narrow this gap. In our tests on 266 insulators with bismuth, pooled over methods from PBE and r²SCAN to hybrids and G₀W₀, it took 0.45 eV off the gap in the median, and up to 1.7. Here k is in the reciprocal axes of the conventional cell."]}, "run_times": {"this_calculation": ["The learned potential PET-OMat, first guess at the structure, which DFT may not use (12 atoms): 10 s on 4 vCPUs (AMD EPYC).", "VASP, LAK single point, 2 runs (12 atoms): 2.0 min (32 k-points, spin-polarised, light settings) and 2.7 min (128 k-points) on 4 vCPUs (AMD EPYC).", "The learned potential PET-OMat, finite-difference Hessian to precondition DFT's relaxation (12 atoms): 12 s on 4 vCPUs (AMD EPYC).", "VASP, LAK relaxation (12 atoms, 32 k-points, 4 steps): 4.6 min on 4 vCPUs (AMD EPYC).", "VASP, LAK single point with band energies (12 atoms, 75 k-points, bands at 169 k-points): 28 min on 4 vCPUs (AMD EPYC).", "Together these used 2.5 vCPU-hours."]}}